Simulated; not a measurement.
{"series": "CH₃OH splitting across the bonds of organosilicate glass (SiCOH) with CH₂ as a quarter of its bridges", "what_changes": "the bond", "about": "These values are gathered from the members' own records, and the series may have further members that aren't given here. A pair of members is compared in the methods that have both. The methods disagree on it if two put it in opposite orders, each by more than any stated margin, and it's otherwise too close to tell if one is within that margin. Signs are counted likewise. A percentage is null where the mean size is within the margin. Agreement between methods doesn't show that they're right.", "quantities": [{"quantity": "the lowest top over the free gas, in eV", "methods_and_checks": ["Plane-wave PAW DFT in VASP 6.6.1, at Γ, in periodic amorphous cells with no surface, which a learned potential quenched or annealed and DFT relaxed. The learned potential PET-MAD searched the bonds, and r²SCAN+rVV10 repeated a few. The other methods are single points at its structures. A molecule H–Y splits across a bond M–X, to give M–Y and X–H. It reacts, with no second one to help it, and energies have no zero-point term. A top is a path's highest saddle, and its barrier counts from the lowest minimum found before it, inside the film. A lowest value is among the few bonds that DFT repeated, and a typical one is a mean over about three near the potential's median. Energies over the free gas include the strain of making room in a cell of fixed volume, which a surface would spare, and which can outweigh the bonds' own energies in a dense film or for a large molecule. At a metal, Y usually ends among several cations, of which M is only one and needn't be the nearest, so a film's different bonds can give much the same products. In a silicate X may have no second Si, so that the reaction there cuts no bridge between two Si. These reactions missed our thin check against measurements: the lowest energies of reaction were about 1.1 eV (530%) too low, the measured ones lay between our lowest and typical ones, and one of three orders was wrong. In small molecules all four functionals put such tops about 0.2 eV (15%) under CCSD(T)'s, so their agreement doesn't bound the error. A typical value is also unsure by about 0.2 eV (11 to 27%), from the choice of bonds. In films with a metal, a harder search moved values by up to 0.4 eV (about half their size), and a large molecule's typical ones by far more."], "members": [{"member": "Si–C", "r²SCAN+rVV10": 1.23, "r²SCAN": 1.57, "rev-vdW-DF2": 1.28, "PBE0-D3(BJ)": 1.34}, {"member": "Si–O", "r²SCAN+rVV10": 0.78, "r²SCAN": 1.12, "rev-vdW-DF2": 0.73, "PBE0-D3(BJ)": 0.85}], "agreement": {"margin": 0.1, "all methods": {"on_each_member's_sign": {"agree": 2, "disagree": 0}, "on_each_pair's_order": {"agree": 1, "disagree": 0}}, "r²SCAN against r²SCAN+rVV10": {"on_each_member's_sign": {"agree": 2, "disagree": 0}, "on_each_pair's_order": {"agree": 1, "disagree": 0}, "mean_difference": 0.34, "mean_absolute_difference_as_percent_of_the_mean_size": 33.8, "mean_absolute_difference_in_changes_between_members_as_percent_of_their_mean_size": 0.0}, "rev-vdW-DF2 against r²SCAN+rVV10": {"on_each_member's_sign": {"agree": 2, "disagree": 0}, "on_each_pair's_order": {"agree": 1, "disagree": 0}, "mean_difference": 0.0, "mean_absolute_difference_as_percent_of_the_mean_size": 5.0, "mean_absolute_difference_in_changes_between_members_as_percent_of_their_mean_size": 22.2}, "PBE0-D3(BJ) against r²SCAN+rVV10": {"on_each_member's_sign": {"agree": 2, "disagree": 0}, "on_each_pair's_order": {"agree": 1, "disagree": 0}, "mean_difference": 0.09, "mean_absolute_difference_as_percent_of_the_mean_size": 9.0, "mean_absolute_difference_in_changes_between_members_as_percent_of_their_mean_size": 8.9}}}, {"quantity": "the barrier at the bond with the lowest top, in eV", "methods_and_checks": ["Plane-wave PAW DFT in VASP 6.6.1, at Γ, in periodic amorphous cells with no surface, which a learned potential quenched or annealed and DFT relaxed. The learned potential PET-MAD searched the bonds, and r²SCAN+rVV10 repeated a few. The other methods are single points at its structures. A molecule H–Y splits across a bond M–X, to give M–Y and X–H. It reacts, with no second one to help it, and energies have no zero-point term. A top is a path's highest saddle, and its barrier counts from the lowest minimum found before it, inside the film. A lowest value is among the few bonds that DFT repeated, and a typical one is a mean over about three near the potential's median. Energies over the free gas include the strain of making room in a cell of fixed volume, which a surface would spare, and which can outweigh the bonds' own energies in a dense film or for a large molecule. At a metal, Y usually ends among several cations, of which M is only one and needn't be the nearest, so a film's different bonds can give much the same products. In a silicate X may have no second Si, so that the reaction there cuts no bridge between two Si. These reactions missed our thin check against measurements: the lowest energies of reaction were about 1.1 eV (530%) too low, the measured ones lay between our lowest and typical ones, and one of three orders was wrong. In small molecules all four functionals put such tops about 0.2 eV (15%) under CCSD(T)'s, so their agreement doesn't bound the error. A typical value is also unsure by about 0.2 eV (11 to 27%), from the choice of bonds. In films with a metal, a harder search moved values by up to 0.4 eV (about half their size), and a large molecule's typical ones by far more."], "members": [{"member": "Si–C", "r²SCAN+rVV10": 1.75, "r²SCAN": 1.76, "rev-vdW-DF2": 1.68, "PBE0-D3(BJ)": 1.81}, {"member": "Si–O", "r²SCAN+rVV10": 1.37, "r²SCAN": 1.37, "rev-vdW-DF2": 1.19, "PBE0-D3(BJ)": 1.34}], "agreement": {"margin": 0.1, "all methods": {"on_each_member's_sign": {"agree": 2, "disagree": 0}, "on_each_pair's_order": {"agree": 1, "disagree": 0}}, "r²SCAN against r²SCAN+rVV10": {"on_each_member's_sign": {"agree": 2, "disagree": 0}, "on_each_pair's_order": {"agree": 1, "disagree": 0}, "mean_difference": 0.005, "mean_absolute_difference_as_percent_of_the_mean_size": 0.3, "mean_absolute_difference_in_changes_between_members_as_percent_of_their_mean_size": 2.6}, "rev-vdW-DF2 against r²SCAN+rVV10": {"on_each_member's_sign": {"agree": 2, "disagree": 0}, "on_each_pair's_order": {"agree": 1, "disagree": 0}, "mean_difference": -0.125, "mean_absolute_difference_as_percent_of_the_mean_size": 8.0, "mean_absolute_difference_in_changes_between_members_as_percent_of_their_mean_size": 28.9}, "PBE0-D3(BJ) against r²SCAN+rVV10": {"on_each_member's_sign": {"agree": 2, "disagree": 0}, "on_each_pair's_order": {"agree": 1, "disagree": 0}, "mean_difference": 0.015, "mean_absolute_difference_as_percent_of_the_mean_size": 2.9, "mean_absolute_difference_in_changes_between_members_as_percent_of_their_mean_size": 23.7}}}, {"quantity": "the lowest energy of reaction, in eV", "methods_and_checks": ["Plane-wave PAW DFT in VASP 6.6.1, at Γ, in periodic amorphous cells with no surface, which a learned potential quenched or annealed and DFT relaxed. The learned potential PET-MAD searched the bonds, and r²SCAN+rVV10 repeated a few. The other methods are single points at its structures. A molecule H–Y splits across a bond M–X, to give M–Y and X–H. It reacts, with no second one to help it, and energies have no zero-point term. A top is a path's highest saddle, and its barrier counts from the lowest minimum found before it, inside the film. A lowest value is among the few bonds that DFT repeated, and a typical one is a mean over about three near the potential's median. Energies over the free gas include the strain of making room in a cell of fixed volume, which a surface would spare, and which can outweigh the bonds' own energies in a dense film or for a large molecule. At a metal, Y usually ends among several cations, of which M is only one and needn't be the nearest, so a film's different bonds can give much the same products. In a silicate X may have no second Si, so that the reaction there cuts no bridge between two Si. These reactions missed our thin check against measurements: the lowest energies of reaction were about 1.1 eV (530%) too low, the measured ones lay between our lowest and typical ones, and one of three orders was wrong. In small molecules all four functionals put such tops about 0.2 eV (15%) under CCSD(T)'s, so their agreement doesn't bound the error. A typical value is also unsure by about 0.2 eV (11 to 27%), from the choice of bonds. In films with a metal, a harder search moved values by up to 0.4 eV (about half their size), and a large molecule's typical ones by far more."], "members": [{"member": "Si–C", "r²SCAN+rVV10": -1.32, "r²SCAN": -1.0, "rev-vdW-DF2": -1.2, "PBE0-D3(BJ)": -1.28}, {"member": "Si–O", "r²SCAN+rVV10": -0.27, "r²SCAN": 0.05, "rev-vdW-DF2": -0.22, "PBE0-D3(BJ)": -0.2}], "agreement": {"margin": 0.1, "all methods": {"on_each_member's_sign": {"agree": 1, "disagree": 0, "too_close_to_tell": 1}, "on_each_pair's_order": {"agree": 1, "disagree": 0}}, "r²SCAN against r²SCAN+rVV10": {"on_each_member's_sign": {"agree": 1, "disagree": 0, "too_close_to_tell": 1}, "on_each_pair's_order": {"agree": 1, "disagree": 0}, "mean_difference": 0.32, "mean_absolute_difference_as_percent_of_the_mean_size": 40.3, "mean_absolute_difference_in_changes_between_members_as_percent_of_their_mean_size": 0.0}, "rev-vdW-DF2 against r²SCAN+rVV10": {"on_each_member's_sign": {"agree": 2, "disagree": 0}, "on_each_pair's_order": {"agree": 1, "disagree": 0}, "mean_difference": 0.085, "mean_absolute_difference_as_percent_of_the_mean_size": 10.7, "mean_absolute_difference_in_changes_between_members_as_percent_of_their_mean_size": 6.7}, "PBE0-D3(BJ) against r²SCAN+rVV10": {"on_each_member's_sign": {"agree": 2, "disagree": 0}, "on_each_pair's_order": {"agree": 1, "disagree": 0}, "mean_difference": 0.055, "mean_absolute_difference_as_percent_of_the_mean_size": 6.9, "mean_absolute_difference_in_changes_between_members_as_percent_of_their_mean_size": 2.9}}}, {"quantity": "a typical top over the free gas, in eV", "methods_and_checks": ["Plane-wave PAW DFT in VASP 6.6.1, at Γ, in periodic amorphous cells with no surface, which a learned potential quenched or annealed and DFT relaxed. The learned potential PET-MAD searched the bonds, and r²SCAN+rVV10 repeated a few. The other methods are single points at its structures. A molecule H–Y splits across a bond M–X, to give M–Y and X–H. It reacts, with no second one to help it, and energies have no zero-point term. A top is a path's highest saddle, and its barrier counts from the lowest minimum found before it, inside the film. A lowest value is among the few bonds that DFT repeated, and a typical one is a mean over about three near the potential's median. Energies over the free gas include the strain of making room in a cell of fixed volume, which a surface would spare, and which can outweigh the bonds' own energies in a dense film or for a large molecule. At a metal, Y usually ends among several cations, of which M is only one and needn't be the nearest, so a film's different bonds can give much the same products. In a silicate X may have no second Si, so that the reaction there cuts no bridge between two Si. These reactions missed our thin check against measurements: the lowest energies of reaction were about 1.1 eV (530%) too low, the measured ones lay between our lowest and typical ones, and one of three orders was wrong. In small molecules all four functionals put such tops about 0.2 eV (15%) under CCSD(T)'s, so their agreement doesn't bound the error. A typical value is also unsure by about 0.2 eV (11 to 27%), from the choice of bonds. In films with a metal, a harder search moved values by up to 0.4 eV (about half their size), and a large molecule's typical ones by far more."], "members": [{"member": "Si–C", "note": "It's over 3 bonds.", "r²SCAN+rVV10": 1.79, "r²SCAN": 2.16, "rev-vdW-DF2": 1.8, "PBE0-D3(BJ)": 1.93}, {"member": "Si–O", "note": "It's over 3 bonds. A doubt at one of them: The path's stretches weren't all joined by saddles' own descents, so it may have a further hump. The path's own end is only 0.13 eV under its top, so the way on to the products' lowest form may pass higher.", "r²SCAN+rVV10": 1.74, "r²SCAN": 2.12, "rev-vdW-DF2": 1.68, "PBE0-D3(BJ)": 1.85}], "agreement": {"margin": 0.1, "all methods": {"on_each_member's_sign": {"agree": 2, "disagree": 0}, "on_each_pair's_order": {"agree": 0, "disagree": 0, "too_close_to_tell": 1}}, "r²SCAN against r²SCAN+rVV10": {"on_each_member's_sign": {"agree": 2, "disagree": 0}, "on_each_pair's_order": {"agree": 0, "disagree": 0, "too_close_to_tell": 1}, "mean_difference": 0.375, "mean_absolute_difference_as_percent_of_the_mean_size": 21.2, "mean_absolute_difference_in_changes_between_members_as_percent_of_their_mean_size": null}, "rev-vdW-DF2 against r²SCAN+rVV10": {"on_each_member's_sign": {"agree": 2, "disagree": 0}, "on_each_pair's_order": {"agree": 0, "disagree": 0, "too_close_to_tell": 1}, "mean_difference": -0.025, "mean_absolute_difference_as_percent_of_the_mean_size": 2.0, "mean_absolute_difference_in_changes_between_members_as_percent_of_their_mean_size": null}, "PBE0-D3(BJ) against r²SCAN+rVV10": {"on_each_member's_sign": {"agree": 2, "disagree": 0}, "on_each_pair's_order": {"agree": 0, "disagree": 0, "too_close_to_tell": 1}, "mean_difference": 0.125, "mean_absolute_difference_as_percent_of_the_mean_size": 7.1, "mean_absolute_difference_in_changes_between_members_as_percent_of_their_mean_size": null}}}, {"quantity": "a typical barrier, in eV", "methods_and_checks": ["Plane-wave PAW DFT in VASP 6.6.1, at Γ, in periodic amorphous cells with no surface, which a learned potential quenched or annealed and DFT relaxed. The learned potential PET-MAD searched the bonds, and r²SCAN+rVV10 repeated a few. The other methods are single points at its structures. A molecule H–Y splits across a bond M–X, to give M–Y and X–H. It reacts, with no second one to help it, and energies have no zero-point term. A top is a path's highest saddle, and its barrier counts from the lowest minimum found before it, inside the film. A lowest value is among the few bonds that DFT repeated, and a typical one is a mean over about three near the potential's median. Energies over the free gas include the strain of making room in a cell of fixed volume, which a surface would spare, and which can outweigh the bonds' own energies in a dense film or for a large molecule. At a metal, Y usually ends among several cations, of which M is only one and needn't be the nearest, so a film's different bonds can give much the same products. In a silicate X may have no second Si, so that the reaction there cuts no bridge between two Si. These reactions missed our thin check against measurements: the lowest energies of reaction were about 1.1 eV (530%) too low, the measured ones lay between our lowest and typical ones, and one of three orders was wrong. In small molecules all four functionals put such tops about 0.2 eV (15%) under CCSD(T)'s, so their agreement doesn't bound the error. A typical value is also unsure by about 0.2 eV (11 to 27%), from the choice of bonds. In films with a metal, a harder search moved values by up to 0.4 eV (about half their size), and a large molecule's typical ones by far more."], "members": [{"member": "Si–C", "note": "It's over 3 bonds.", "r²SCAN+rVV10": 2.27, "r²SCAN": 2.31, "rev-vdW-DF2": 2.21, "PBE0-D3(BJ)": 2.37}, {"member": "Si–O", "note": "It's over 3 bonds. A doubt at one of them: The path's stretches weren't all joined by saddles' own descents, so it may have a further hump. The path's own end is only 0.13 eV under its top, so the way on to the products' lowest form may pass higher.", "r²SCAN+rVV10": 2.37, "r²SCAN": 2.42, "rev-vdW-DF2": 2.24, "PBE0-D3(BJ)": 2.42}], "agreement": {"margin": 0.1, "all methods": {"on_each_member's_sign": {"agree": 2, "disagree": 0}, "on_each_pair's_order": {"agree": 0, "disagree": 0, "too_close_to_tell": 1}}, "r²SCAN against r²SCAN+rVV10": {"on_each_member's_sign": {"agree": 2, "disagree": 0}, "on_each_pair's_order": {"agree": 0, "disagree": 0, "too_close_to_tell": 1}, "mean_difference": 0.045, "mean_absolute_difference_as_percent_of_the_mean_size": 1.9, "mean_absolute_difference_in_changes_between_members_as_percent_of_their_mean_size": 10.0}, "rev-vdW-DF2 against r²SCAN+rVV10": {"on_each_member's_sign": {"agree": 2, "disagree": 0}, "on_each_pair's_order": {"agree": 0, "disagree": 0, "too_close_to_tell": 1}, "mean_difference": -0.095, "mean_absolute_difference_as_percent_of_the_mean_size": 4.1, "mean_absolute_difference_in_changes_between_members_as_percent_of_their_mean_size": 70.0}, "PBE0-D3(BJ) against r²SCAN+rVV10": {"on_each_member's_sign": {"agree": 2, "disagree": 0}, "on_each_pair's_order": {"agree": 0, "disagree": 0, "too_close_to_tell": 1}, "mean_difference": 0.075, "mean_absolute_difference_as_percent_of_the_mean_size": 3.2, "mean_absolute_difference_in_changes_between_members_as_percent_of_their_mean_size": 50.0}}}, {"quantity": "a typical energy of reaction, in eV", "methods_and_checks": ["Plane-wave PAW DFT in VASP 6.6.1, at Γ, in periodic amorphous cells with no surface, which a learned potential quenched or annealed and DFT relaxed. The learned potential PET-MAD searched the bonds, and r²SCAN+rVV10 repeated a few. The other methods are single points at its structures. A molecule H–Y splits across a bond M–X, to give M–Y and X–H. It reacts, with no second one to help it, and energies have no zero-point term. A top is a path's highest saddle, and its barrier counts from the lowest minimum found before it, inside the film. A lowest value is among the few bonds that DFT repeated, and a typical one is a mean over about three near the potential's median. Energies over the free gas include the strain of making room in a cell of fixed volume, which a surface would spare, and which can outweigh the bonds' own energies in a dense film or for a large molecule. At a metal, Y usually ends among several cations, of which M is only one and needn't be the nearest, so a film's different bonds can give much the same products. In a silicate X may have no second Si, so that the reaction there cuts no bridge between two Si. These reactions missed our thin check against measurements: the lowest energies of reaction were about 1.1 eV (530%) too low, the measured ones lay between our lowest and typical ones, and one of three orders was wrong. In small molecules all four functionals put such tops about 0.2 eV (15%) under CCSD(T)'s, so their agreement doesn't bound the error. A typical value is also unsure by about 0.2 eV (11 to 27%), from the choice of bonds. In films with a metal, a harder search moved values by up to 0.4 eV (about half their size), and a large molecule's typical ones by far more."], "members": [{"member": "Si–C", "note": "It's over 3 bonds.", "r²SCAN+rVV10": -0.31, "r²SCAN": 0.05, "rev-vdW-DF2": -0.17, "PBE0-D3(BJ)": -0.22}, {"member": "Si–O", "note": "It's over 3 bonds.", "r²SCAN+rVV10": 1.07, "r²SCAN": 1.45, "rev-vdW-DF2": 1.05, "PBE0-D3(BJ)": 1.18}], "agreement": {"margin": 0.1, "all methods": {"on_each_member's_sign": {"agree": 1, "disagree": 0, "too_close_to_tell": 1}, "on_each_pair's_order": {"agree": 1, "disagree": 0}}, "r²SCAN against r²SCAN+rVV10": {"on_each_member's_sign": {"agree": 1, "disagree": 0, "too_close_to_tell": 1}, "on_each_pair's_order": {"agree": 1, "disagree": 0}, "mean_difference": 0.37, "mean_absolute_difference_as_percent_of_the_mean_size": 53.6, "mean_absolute_difference_in_changes_between_members_as_percent_of_their_mean_size": 1.4}, "rev-vdW-DF2 against r²SCAN+rVV10": {"on_each_member's_sign": {"agree": 2, "disagree": 0}, "on_each_pair's_order": {"agree": 1, "disagree": 0}, "mean_difference": 0.06, "mean_absolute_difference_as_percent_of_the_mean_size": 11.6, "mean_absolute_difference_in_changes_between_members_as_percent_of_their_mean_size": 11.6}, "PBE0-D3(BJ) against r²SCAN+rVV10": {"on_each_member's_sign": {"agree": 2, "disagree": 0}, "on_each_pair's_order": {"agree": 1, "disagree": 0}, "mean_difference": 0.1, "mean_absolute_difference_as_percent_of_the_mean_size": 14.5, "mean_absolute_difference_in_changes_between_members_as_percent_of_their_mean_size": 1.4}}}]}